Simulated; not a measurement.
{"formula": "MnB4", "space_group": "P2_1/c", "property": "relaxed structure and ground state", "method": {"name": "BLYP", "program": "dft", "in_general": "The crystal is relaxed with density functional theory in a plane-wave PAW code, using BLYP, a GGA functional, with spin. DFT starts from a learned potential's guess (PET-MAD or PET-OMat) where that lies near the starting structure, and from the starting structure too where the guess goes far. A few collinear magnetic orders are tried wherever a moment survives, and the relaxation keeps the starting symmetry unless such an order lowers it. All this is at 0 K, for perfectly ordered crystals, without zero-point energy, spin–orbit coupling, a Hubbard U or long-range dispersion forces."}, "structure": {"cell": {"a": 5.535, "b": 5.359, "c": 5.562, "beta": 115.2}, "sites": [["Mn", "4e", 0.2288, 0.0001, 0.2234], ["B", "4e", 0.1376, 0.6838, 0.3614], ["B", "4e", 0.1686, 0.1345, 0.8289], ["B", "4e", 0.3391, 0.6339, 0.1578], ["B", "4e", 0.367, 0.1775, 0.6311]], "relaxed_in": "BLYP", "starting_structure": "a calculated one from the Materials Project", "before_relaxation": {"space_group": "P2_1/c", "cell": {"a": 5.422, "b": 5.327, "c": 5.455, "beta": 114.82}, "sites": [["Mn", "4e", 0.2287, 0.0006, 0.2223], ["B", "4e", 0.1352, 0.6871, 0.362], ["B", "4e", 0.1707, 0.1299, 0.8244], ["B", "4e", 0.3367, 0.6293, 0.1582], ["B", "4e", 0.3706, 0.1814, 0.6255]]}}, "values": {"volume_Å3_per_atom": 7.46, "density_g_per_cm3": 4.37, "formation_energy_eV_per_atom": -0.209, "band_gap_eV": 0.0, "magnetic_order": "none"}, "notes_on_the_results": {"notes": ["Relaxed MnB₄: space group P2_1/c, 20 atoms in the primitive cell, 7.46 Å³ per atom, 4.37 g/cm³", "Neighbours: Mn has 12 B at 2.01 to 2.34 Å and 1 Mn at 2.69 Å. B1 has 4 B at 1.73 to 1.92 Å and 3 Mn (1 at 2.01, 1 at 2.10 and 1 at 2.12 Å). B2 has 4 B at 1.73 to 1.87 Å and 3 Mn (1 at 2.11, 1 at 2.20 and 1 at 2.21 Å). B3 has 4 B at 1.69 to 1.92 Å and 3 Mn (1 at 2.13, 1 at 2.31 and 1 at 2.34 Å). B4 has 4 B at 1.69 to 1.87 Å and 3 Mn (1 at 2.04, 1 at 2.24 and 1 at 2.27 Å).", "DFT ends in this structure both from the starting structure and from a learned potential's guess.", "Formation energy: −0.209 eV per atom, from α-Mn (space group I-43m, taken as ferrimagnetic, unlike the real metal) and α-rhombohedral B (space group R-3m).", "Magnetism: no moments. No lower state came from starting with parallel or opposed spins.", "Band gap (BLYP): none, as the valence and conduction bands overlap, by at least 0.12 eV. The density of states at the Fermi level, averaged over about 0.1 eV, is 0.04 per eV per atom."]}, "run_times": {"this_calculation": ["BLYP single point, 5 runs (20 atoms): from 8 s (252 k-points, light settings) to 11 s (72 k-points, spin-polarised) on 4 vCPUs (AMD EPYC), summing to 47 s.", "BLYP single point, 17 runs: from 5 s (20 atoms, 192 k-points, spin-polarised, light settings) to 43 s (40 atoms, 96 k-points, spin-polarised, light settings) on 16 vCPUs, summing to 3.8 min.", "BLYP relaxation, 2 runs (20 atoms): 6 s (5×5×5 k-mesh, 6 steps) and 8 s (256 k-points, 9 steps) on 16 vCPUs (AMD EPYC).", "BLYP single point with band energies, 4 runs (20 atoms, 300 k-points): from 4 s (bands at 27 k-points) to 39 s (bands at 1,480 k-points) on 16 vCPUs (AMD EPYC), summing to 57 s.", "Together these used 82 vCPU-minutes."]}}